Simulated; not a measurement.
{"formula": "Rb5PdPoO2", "space_group": "P4/mmm", "property": "relaxed structure and formation energy", "method": {"name": "r²SCAN+rVV10", "program": "our DFT code", "known_error": "On compounds with a large volume per atom in our tests, it missed measured formation enthalpies by 0.06 eV per atom and volumes by 1.7% on average."}, "notes": ["A learned potential took the relaxation's first steps, and DFT finished it. No distortion of lower symmetry was looked for, except any that an order of spins or orbitals brings, so the crystal may be unstable against one.", "The values with spin–orbit coupling rest on a further run, with no atom moved and the spins started along c. All the others leave it out. In our tests on six compounds, our DFT code and VASP differed by 0.01 eV per atom on average in the coupling's effect on the formation energy.", "The hull is built from a list of measured and predicted phases of these elements, in the same method. Most of those were relaxed by a learned potential and then loosely by DFT, which in a few left the potential's cell as it was.", "In our tests the cohesive energies of 22 transition metals missed by 0.4 eV per atom on average, and a compound carries its elements' errors in proportion.", "Without spin–orbit coupling, which lowers free atoms of Tl, Pb, Bi and Po, the cohesive energy is too high.", "The density takes Po's mass number as 209.", "A label such as Rb1 counts that element's sites, in the structure's order.", "Our list of phases has no other structure of this formula, so none was compared.", "Nearly all the compounds of Po from which the hull is built are copies of like elements' compounds, so a missing competing phase is likelier than usual.", "Polonium has no stable isotope, so this crystal is radioactive.", "Its gap is called direct or indirect in the zone of the magnetic cell, which is twice as large as the crystal's primitive cell and folds its bands.", "Without spin–orbit coupling, the gap in r²SCAN+rVV10 of a compound of Pb, Bi or Po can be far wider than the real one, as it is in PbTe and Bi₂Te₃.", "r²SCAN+rVV10 can choose the wrong magnetic order, or give one to a crystal that really has none."], "caution": "Some of these results are doubtful; see the notes after them.", "values": {"formation_energy_eV_per_atom": -1.065, "energy_above_hull_meV_per_atom": 15, "cohesive_energy_eV_per_atom": 2.93, "band_gap_eV": 0.26, "gap_is_direct": false, "least_direct_gap_eV": 0.31, "density_g_per_cm3": 4.27, "volume_Å3_per_atom": 33.46, "magnetic_order": "antiferromagnetic", "kind_of_order_is_decided_in_this_method": true, "net_moment_μB_per_formula_unit": 0.0, "formation_energy_with_spin_orbit_eV_per_atom": -1.043, "band_gap_with_spin_orbit_eV": 0.26, "dimensions_of_bonding": 3, "is_polar": false, "nearest_neighbours_Å": {"Pd–O": 1.93, "Rb–O": 2.8, "Rb–Po": 3.83}, "neighbours": {"Rb1": "2 O at 2.80 Å (180° apart), 8 Rb at 3.83 Å and 4 Po at 3.99 Å", "Rb2": "2 O at 2.83 Å (172° apart), 2 Pd at 3.54 Å, 2 Rb at 3.83 Å and 2 Po at 3.83 Å", "Pd": "2 O at 1.93 Å (180° apart)", "Po": "12 Rb (8 at 3.83 and 4 at 3.99 Å) [cuboctahedron]", "O": "1 Pd at 1.93 Å and 5 Rb (1 at 2.80 and 4 at 2.83 Å) [OPdRb₅ octahedron, angles 86 to 94°]"}, "lowest_mixture_of_other_formulas": [{"formula": "Rb6Po2O", "space_group": "P-3m1", "share_of_atoms": 0.5, "formation_energy_eV_per_atom": -1.133, "structure_is_by_analogy": true}, {"formula": "Rb2PdO2", "space_group": "Immm", "share_of_atoms": 0.278, "formation_energy_eV_per_atom": -1.175, "structure_is_by_analogy": true}, {"formula": "Rb2O", "space_group": "Fm-3m", "share_of_atoms": 0.167, "formation_energy_eV_per_atom": -1.123, "structure_is_from": "the Materials Project"}, {"formula": "Pd", "share_of_atoms": 0.056}], "energy_above_that_mixture_meV_per_atom": 15}, "structure": {"cell": {"a": 5.642, "c": 9.46}, "sites": [["Rb", "1a", 0, 0, 0], ["Rb", "4i", 0, 0.5, 0.2735], ["Pd", "1b", 0, 0, 0.5], ["Po", "1c", 0.5, 0.5, 0], ["O", "2g", 0, 0, 0.2955]], "relaxed_in": "r²SCAN+rVV10", "before_relaxation": {"source": "a guess, made by putting other elements into another crystal's structure, with its cell estimated from like compounds, by learned potentials and a fit to DFT's volumes", "space_group": "P4/mmm", "cell": {"a": 5.661, "c": 9.497}, "sites": [["Rb", "1a", 0, 0, 0], ["Rb", "4i", 0, 0.5, 0.2762], ["Pd", "1b", 0, 0, 0.5], ["Po", "1c", 0.5, 0.5, 0], ["O", "2g", 0, 0, 0.2951]]}}, "notes_on_the_results": {"notes": ["The formation energy is relative to bcc Rb, fcc Pd (ferromagnetic in r²SCAN+rVV10, unlike the real metal; the moments lower that metal by about 10 meV per Pd atom), simple cubic Po and O₂ molecules.", "The relaxed crystal is itself among the listed phases, one built by analogy with a form of Rb₅PdO₂Te.", "In its magnetic order, a distortion strains the crystal by up to 0.4% and shifts atoms by up to 0.04 Å, which is averaged out in the structure that is given.", "Spin–orbit coupling changes the gap by at most a third, and on average narrows the direct gaps by under a third of the least one, so the bands are taken not to be inverted by it."]}, "run_times": {"relaxation_and_ground_state": ["The learned potential PET-MAD, first guess at the structure, which DFT may not use (9 atoms): 12 s on 4 vCPUs (AMD EPYC).", "Our DFT code, r²SCAN+rVV10 single point, 4 runs (9 atoms): from 25 s (128 k-points, light settings) to 53 s (128 k-points, spin-polarised, light settings) on 4 vCPUs (Intel Xeon), summing to 3.0 min.", "Our DFT code, r²SCAN+rVV10 single point, 10 runs (spin-polarised): from 17 s (18 atoms, 64 k-points, light settings) to 1.8 min (9 atoms, 294 k-points) on 16 vCPUs (Intel Xeon), summing to 8.8 min.", "Our DFT code, r²SCAN+rVV10 relaxation, 2 runs (spin-polarised): 58 s (9 atoms, 128 k-points, 5 steps) and 65 s (18 atoms, 32 k-points, 4 steps) on 16 vCPUs (Intel Xeon).", "Our DFT code, r²SCAN+rVV10 single point with band energies, 3 runs (18 atoms, spin-polarised): from 36 s (24 k-points, bands at 11 k-points) to 92 s (64 k-points, bands at 65 k-points) on 16 vCPUs (Intel Xeon), summing to 3.1 min.", "Our DFT code, r²SCAN+rVV10+SOC single point with band energies, 2 runs (18 atoms, 24 k-points): 5.7 min (bands at 11 k-points) and 32 min (with a search for the band edges over many further k-points) on 16 vCPUs (Intel Xeon).", "Together these used 14 vCPU-hours."]}}